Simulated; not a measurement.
{"formula": "SrCu2Ga3", "space_group": "Cmcm", "property": "relaxed structure and formation energy", "method": {"name": "r²SCAN", "program": "dft", "known_error": "On alloys and other crystals with few anions or none in our tests, it missed measured formation enthalpies by 0.05 eV per atom and volumes by 1.5% on average. Its competing phases and elements may have used any of our builds. Put on one zero, their energies agreed within 0.13 meV per atom in nine of ten, but about one magnetic run in fifty ended in another state."}, "notes": ["A learned potential took the relaxation's first steps, and DFT finished it. No distortion of lower symmetry was looked for, except any that an order of spins or orbitals brings, so the crystal may be unstable against one.", "The hull is built from a list of measured and predicted phases of these elements, in the same method. Most of those were relaxed by a learned potential and then loosely by DFT, which in a few left the potential's cell as it was.", "In our tests the cohesive energies of 22 transition metals missed by 0.4 eV per atom on average, and a compound carries its elements' errors in proportion.", "The states at the Fermi level are averaged over about 0.1 eV.", "A label such as Ga1 counts that element's sites, in the structure's order.", "The formation energy is relative to fcc Sr (ferromagnetic in r²SCAN, unlike the real metal; the moments lower that metal by about 8 meV per Sr atom), fcc Cu and α-Ga.", "Our list of phases has no other structure of this formula, so none was compared."], "values": {"formation_energy_eV_per_atom": -0.37, "energy_above_hull_meV_per_atom": 0, "cohesive_energy_eV_per_atom": 3.39, "band_gap_eV": 0.0, "states_at_fermi_level_per_eV_per_atom": 0.18, "unenhanced_sommerfeld_coefficient_mJ_per_K2_per_mol_of_atoms": 0.43, "density_g_per_cm3": 6.57, "volume_Å3_per_atom": 17.85, "magnetic_order": "none", "dimensions_of_bonding": 3, "is_polar": false, "nearest_neighbours_Å": {"Cu–Ga": 2.46, "Sr–Ga": 3.27}, "neighbours": {"Sr": "11 Ga (9 at 3.27 to 3.31 and 2 at 3.75 Å), 8 Cu (4 at 3.55 and 4 at 3.68 Å) and 2 Sr at 3.72 Å", "Cu": "6 Ga (2 at 2.46, 2 at 2.56 and 2 at 2.58 Å), 2 Cu at 2.55 Å and 2 Sr at 3.55 Å", "Ga1": "4 Cu at 2.56 Å, 4 Ga (2 at 2.58 and 2 at 2.81 Å) and 3 Sr (1 at 3.30 and 2 at 3.31 Å)", "Ga2": "4 Cu (2 at 2.46 and 2 at 2.58 Å), 3 Ga (1 at 2.58 and 2 at 2.85 Å) and 4 Sr (2 at 3.27, 1 at 3.30 and 1 at 3.75 Å)"}, "lowest_mixture_of_other_formulas": [{"formula": "SrCu9Ga4", "space_group": "I4/mcm", "share_of_atoms": 0.518, "formation_energy_eV_per_atom": -0.21, "structure_is_from": "Alexandria"}, {"formula": "SrGa2", "space_group": "P6/mmm", "share_of_atoms": 0.25, "formation_energy_eV_per_atom": -0.602, "structure_is_from": "the Materials Project"}, {"formula": "SrGa4", "space_group": "I4/mmm", "share_of_atoms": 0.232, "formation_energy_eV_per_atom": -0.479, "structure_is_from": "the Materials Project"}], "energy_above_that_mixture_meV_per_atom": 0}, "structure": {"cell": {"a": 10.346, "b": 8.117, "c": 5.102}, "sites": [["Sr", "4c", 0, 0.1667, 0.25], ["Cu", "8e", 0.2928, 0, 0], ["Ga", "4c", 0, 0.5727, 0.25], ["Ga", "8g", 0.1923, 0.7751, 0.25]], "relaxed_in": "r²SCAN", "before_relaxation": {"source": "a calculated one from the Open Quantum Materials Database", "space_group": "Cmcm", "cell": {"a": 10.341, "b": 8.21, "c": 5.169}, "sites": [["Sr", "4c", 0, 0.1675, 0.25], ["Cu", "8e", 0.2904, 0, 0], ["Ga", "4c", 0, 0.5691, 0.25], ["Ga", "8g", 0.1905, 0.776, 0.25]]}}, "notes_on_the_results": {"notes": ["The relaxed crystal is itself among the listed phases, one from OQMD.", "No lower state came from starting with parallel spins.", "Its electrons could fill whole bands, but these overlap the next by at least 1.44 eV."]}, "run_times": {"relaxation_and_ground_state": ["The learned potential PET-MAD, first guess at the structure, which DFT may not use (12 atoms): 12 s on 4 vCPUs (AMD EPYC).", "r²SCAN single point, 4 runs (12 atoms): from 8 s (180 k-points, light settings) to 27 s (180 k-points, spin-polarised, light settings) on 4 vCPUs (Intel Xeon), summing to 57 s.", "r²SCAN single point (12 atoms, 432 k-points): 8 s on 16 vCPUs (AMD EPYC).", "r²SCAN relaxation (12 atoms, 192 k-points, 5 steps): 9 s on 16 vCPUs (AMD EPYC).", "r²SCAN single point with band energies (12 atoms, 200 k-points, bands at 185 k-points): 56 s on 4 vCPUs (Intel Xeon Platinum 8488C).", "Together these used 13 vCPU-minutes."]}}